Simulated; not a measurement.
{"formula": "Ba7Ca3", "space_group": "Amm2", "property": "Bader charges", "method": {"name": "r²SCAN, with Bader's analysis of the density", "program": "our DFT code", "known_error": "In our tests on over 100 crystals, our DFT code's and VASP's mean charges of an element differed by 0.01 e in the median, and by about 0.3 e at most, in perchlorates, where our DFT code's match a calculation with all the electrons."}, "notes": ["Sites are numbered by element in the order of the structure's list, and are given only where an element's atoms differ by 0.05 e or more.", "A Bader charge is not an oxidation state: in a salt it's usually smaller, and in an alloy it also counts how the atoms share the space.", "Our own script averages the atoms' charges, and gives any maximum of the density on a bond between two like atoms of a non-metal or metalloid to those atoms.", "Electrons between the atoms, as in an electride, count as an atom's unless the density has a maximum there."], "caution": "The crystal's structure or ground state is in some doubt; see the notes after the results.", "values": {"mean_charges_e": {"Ba": 0.28, "Ca": -0.64}, "charges_of_unlike_sites_e": {"Ba1": 0.22, "Ba2": 0.4, "Ba3": 0.24, "Ba4": 0.29, "Ba5": 0.3, "Ba6": 0.26, "Ba7": 0.2, "Ca1": -0.84, "Ca2": -0.85, "Ca3": -0.24}, "mean_basin_volumes_Å3": {"Ba": 56.1, "Ca": 65.4}}, "structure": {"cell": {"a": 6.867, "b": 6.876, "c": 24.926}, "sites": [["Ba", "2a", 0, 0, 0], ["Ba", "2a", 0, 0, 0.1961], ["Ba", "2a", 0, 0, 0.392], ["Ba", "2a", 0, 0, 0.6049], ["Ba", "2b", 0.5, 0, 0.2884], ["Ba", "2b", 0.5, 0, 0.5039], ["Ba", "2b", 0.5, 0, 0.8896], ["Ca", "2a", 0, 0, 0.7886], ["Ca", "2b", 0.5, 0, 0.1044], ["Ca", "2b", 0.5, 0, 0.6968]], "relaxed_in": "r²SCAN", "starting_structure": "a calculated one from the Alexandria database"}, "ground_state": {"method": "r²SCAN", "program": "our DFT code", "energy_above_hull_meV_per_atom": 16, "magnetic_order": "ferromagnetic"}, "notes_on_the_results": {"notes": ["The remaining notes are on the crystal's structure and ground state.", "DFT often gives a metal weak moments that the real one lacks, so this one's may not be real."]}, "run_times": {"this_property": ["Our DFT code, r²SCAN single point with Bader charges, 2 runs (10 atoms, 144 k-points, spin-polarised): 9.1 to 12 min each on 16 vCPUs (AMD EPYC)."]}}